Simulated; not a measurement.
{"formula": "SrIrPdGaSn", "space_group": "P4/nmm", "property": "surface energy and work function", "of": {"face": "(0 0 1)", "terminations": ["half a plane of Sr, with Ir at 1.39 Å beneath it as cut", "half a plane of Sr, with Sn at 1.24 Å beneath it as cut"]}, "method": {"name": "r²SCAN on a slab", "program": "dft", "known_error": "In our r²SCAN tests, work functions were 0.2 eV too low on average and up to 0.7 (37 faces of 16 crystals), and five elements' mean surface energies within 21% of measurement; compounds' are untested."}, "notes": ["The surface stress is rough: in our test on one face of a metal, it went from 0.8 to 1.9 N/m with the mesh and the thickness.", "The cut leaves half of one plane on each side, and a face that ends in a whole plane can have very different values.", "The slab's two sides differ, so its energy and stress are their means, and any pair of numbers is in the order of the terminations.", "The slab is bare and stoichiometric. A learned potential (PET-OMat) chose its cut and starting positions, from which r²SCAN relaxed it, with its middle held. A reconstruction may have been missed, and no other thickness was tried.", "The values leave out spin–orbit coupling."], "values": {"mean_surface_energy_J_per_m2": 1.16, "work_function_eV": [2.64, 2.51], "mean_tensile_surface_stress_averaged_over_directions_N_per_m": 0.3, "outer_atoms_move_out_from_slab_middle_A": [{"Sr": -0.26}, {"Sr": -0.35}]}, "structure": {"origin_choice": 2, "cell": {"a": 4.565, "c": 10.191}, "sites": [["Sr", "2c", 0.25, 0.25, 0.2585], ["Ir", "2c", 0.25, 0.25, 0.6055], ["Pd", "2a", 0.75, 0.25, 0], ["Ga", "2b", 0.75, 0.25, 0.5], ["Sn", "2c", 0.25, 0.25, 0.8634]], "relaxed_in": "r²SCAN", "starting_structure": "a calculated one from the Open Quantum Materials Database", "slab": {"atoms": 40, "thickness_A": 20.4, "surface_cell": {"a": 4.57, "b": 9.13, "gamma": 90.0}}}, "ground_state": {"method": "r²SCAN", "program": "dft", "energy_above_hull_meV_per_atom": 47, "magnetic_order": "none"}, "notes_on_the_results": {"notes": ["The cut breaks 12.0 Sr–Ir (3.51 to 3.54 Å), 9.6 Sr–Ga (3.36 Å), 9.6 Sr–Pd (3.49 Å), 9.6 Sr–Sn (3.46 Å) and 4.8 Ir–Sn (2.63 Å) bonds per nm², for the two new faces together.", "Another cut of this face gives 1.01 J/m², as the mean of its two sides."]}, "run_times": {"this_property": ["The learned potential PET-OMat, first guess at the structure, which DFT may not use (10 atoms): 8 s on 4 vCPUs (AMD EPYC).", "The learned potential PET-OMat, screening and relaxations of candidate slabs, 3 runs (at most 112 atoms): from 82 s (1 face) to 9.2 min (13 faces) on 16 vCPUs (AMD EPYC), summing to 12 min.", "r²SCAN relaxation in a fixed cell, 5 runs (cell with vacuum): from 45 s (20 atoms, 64 k-points, 4 steps) to 1.8 min (30 atoms, 32 k-points, 6 steps) on 16 vCPUs (Intel Xeon), summing to 6.5 min.", "r²SCAN single point, 9 runs: from 21 s (10 atoms, 1,008 k-points) to 2.8 min (40 atoms, 72 k-points, cell with vacuum) on 16 vCPUs (Intel Xeon), summing to 9.3 min.", "Together these used 7.5 vCPU-hours.", "These runs were for 5 cuts of its faces together."]}}